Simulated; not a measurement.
{"formula": "KH3Se2O6", "space_group": "Pbcn", "property": "relaxed structure and ground state", "method": {"name": "HSEsol", "program": "dft", "in_general": "The crystal is relaxed with density functional theory in a plane-wave PAW code, using HSEsol, a hybrid of PBEsol with a quarter of exact exchange at short range, with spin. DFT starts from a learned potential's guess (PET-MAD or PET-OMat) where that lies near the starting structure, and from the starting structure too where the guess goes far. A few collinear magnetic orders are tried wherever a moment survives, and the relaxation keeps the starting symmetry unless such an order lowers it. All this is at 0 K, for perfectly ordered crystals, without zero-point energy, spin–orbit coupling, a Hubbard U or long-range dispersion forces. Here r²SCAN relaxes each crystal first and searches its magnetic orders. HSEsol then relaxes it again on a coarser k-mesh, and its energy is corrected to the usual mesh by the change that r²SCAN shows between the two. In HSE06, where we tested it, that leaves an error of about 2 meV per atom in an insulator, and up to 20 in a metal. Where both functionals give a crystal no moments and a gap of over 0.15 eV, and r²SCAN shows that the coarser mesh displaces its structure, that is corrected in the same way.", "caveats": ["HSEsol keeps HSE06's screening length, which HSE06's authors chose partly by its agreement with 13 solids' measured band gaps, and this crystal may have been among them.", "In the real crystal, the H of each of the shortest hydrogen bonds lies in one of two places at random. Here it lies midway between them."]}, "values": {"volume_Å3_per_atom": 13.14, "density_g_per_cm3": 3.12, "formation_energy_eV_per_atom": -1.113, "band_gap_eV": 6.33, "least_direct_gap_eV": 6.33, "magnetic_order": "none"}, "structure": {"cell": {"a": 16.011, "b": 6.25, "c": 6.303}, "sites": [["K", "4c", 0, 0.1886, 0.25], ["H", "4c", 0, 0.6212, 0.25], ["H", "8d", 0.1684, 0.0606, 0.5322], ["Se", "8d", 0.1492, 0.3092, 0.7945], ["O", "8d", 0.0643, 0.3896, 0.652], ["O", "8d", 0.1094, 0.1074, 0.9313], ["O", "8d", 0.2039, 0.1799, 0.5953]], "relaxed_in": "HSEsol", "starting_structure": "a calculated one from the Materials Project", "before_relaxation": {"space_group": "Pbcn", "cell": {"a": 16.252, "b": 6.403, "c": 6.478}, "sites": [["K", "4c", 0, 0.1886, 0.25], ["H", "4c", 0, 0.6233, 0.25], ["H", "8d", 0.172, 0.0585, 0.531], ["Se", "8d", 0.1502, 0.308, 0.7908], ["O", "8d", 0.0634, 0.3866, 0.6491], ["O", "8d", 0.1112, 0.1091, 0.9328], ["O", "8d", 0.2069, 0.1785, 0.5914]]}}, "notes_on_the_results": {"notes": ["Relaxed KH₃Se₂O₆: space group Pbcn, 48 atoms in the primitive cell, 13.14 Å³ per atom, 3.12 g/cm³", "Neighbours: K has 8 O at 2.71 to 3.01 Å. H1 has 2 O at 1.20 Å (174° apart). H2 has 1 O at 1.02 Å, and faces 1 O at 1.55 Å (O–H···O 176°). Se has 3 O (1 at 1.66, 1 at 1.71 and 1 at 1.73 Å) [SeO₃ trigonal pyramid]. O1 has 1 H at 1.20 Å, 1 Se at 1.71 Å and 2 K at 2.90 and 3.01 Å. O2 has 1 H at 1.55 Å on another atom, 1 Se at 1.66 Å and 2 K at 2.71 and 2.79 Å. O3 has 1 H at 1.02 Å and 1 Se at 1.73 Å. The shortest K–K distance is 3.94 Å.", "The strongest bonds, judged by their lengths, form layers, and the shortest contact between those is Se–O at 3.02 Å.", "Formation energy: −1.113 eV per atom, from bcc K (space group Im-3m), H₂ molecules, trigonal Se (space group P3_121) and O₂ molecules.", "Magnetism: no moments.", "r²SCAN had relaxed the crystal to 13.27 Å³ per atom.", "Band gap (HSEsol): 6.33 eV, direct, at Γ. On this structure r²SCAN's gap is 5.34 eV, and direct."]}, "run_times": {"this_calculation": ["The learned potential PET-MAD, first guess at the structure, which DFT may not use (48 atoms): 16 s on 4 vCPUs (AMD EPYC).", "r²SCAN single point, 2 runs (48 atoms): 10 s (60 k-points) and 38 s (18 k-points, spin-polarised) on 16 vCPUs (AMD EPYC).", "r²SCAN single point (48 atoms, 9 k-points): 17 s on 4 vCPUs (Intel Xeon).", "r²SCAN relaxation, 2 runs (48 atoms): 16 s (18 k-points, 9 steps) and 31 s (60 k-points, 2 steps) on 16 vCPUs (AMD EPYC).", "HSEsol relaxation (48 atoms, 9 k-points, 8 steps): 12 min on 16 vCPUs (AMD EPYC).", "r²SCAN single point with band energies, 2 runs (48 atoms, 18 k-points): 12 s (bands at 11 k-points) and 20 s (bands at 36 k-points) on 16 vCPUs (Intel Xeon).", "HSEsol single point with band energies (48 atoms, 12 k-points, bands at 2 k-points): 2.8 min on 16 vCPUs (AMD EPYC).", "Together these used 4.6 vCPU-hours."]}}